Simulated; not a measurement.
{"formula": "La2MnGe4", "space_group": "Amm2", "property": "electric field gradients and quadrupole couplings", "method": {"name": "r²SCAN", "program": "dft", "known_error": "In our tests on 74 crystals, none a known magnet or with a U, 83 quadrupole couplings lay typically 10% from the measured ones, but small ones can be far off, and in four salts with nearly degenerate d orbitals Fe's Mössbauer splittings were mostly 1.6 to 3 times too large."}, "notes": ["The gradients are for atoms at rest. Vzz is the tensor's principal value of largest size. A coupling is the size of eQVzz/h, for the isotope's tabulated quadrupole moment Q (Stone, IAEA, INDC(NDS)-0833, 2021). A site's number counts its element's sites in the structure's order.", "The gradients are those of the magnetic state, whose order, uneven filling of the orbitals or slight distortion can give a site a gradient or an asymmetry that the structure's symmetry forbids. Where it makes a site's atoms differ, the largest is given. An NQR line leaves out the hyperfine field of that order, which would split it.", "The remaining notes are on the crystal's structure and ground state.", "r²SCAN can give a metal moments that are too large, or that the real one lacks, and can choose the wrong order."], "caution": "Some of these results are doubtful; see the notes after them.", "values": {"sites": {"La1": {"Vzz_1e21_V_per_m2": 3.87, "asymmetry": 0.54, "isotope": "139La", "quadrupole_coupling_size_MHz": 19.3, "highest_NQR_line_MHz": 4.0}, "La2": {"Vzz_1e21_V_per_m2": -3.85, "asymmetry": 0.14, "isotope": "139La", "quadrupole_coupling_size_MHz": 19.2, "highest_NQR_line_MHz": 4.1}, "Mn": {"Vzz_1e21_V_per_m2": -1.81, "asymmetry": 0.3, "Vzz_axis": "along b", "isotope": "55Mn", "quadrupole_coupling_size_MHz": 14.4, "highest_NQR_line_MHz": 4.25}, "Ge1": {"Vzz_1e21_V_per_m2": 17.2, "asymmetry": 0.83, "isotope": "73Ge", "quadrupole_coupling_size_MHz": 81.4, "highest_NQR_line_MHz": 12.8}, "Ge2": {"Vzz_1e21_V_per_m2": 7.02, "asymmetry": 0.8, "isotope": "73Ge", "quadrupole_coupling_size_MHz": 33.3, "highest_NQR_line_MHz": 5.25}, "Ge3": {"Vzz_1e21_V_per_m2": -13.0, "asymmetry": 0.3, "isotope": "73Ge", "quadrupole_coupling_size_MHz": 61.6, "highest_NQR_line_MHz": 10.2}, "Ge4": {"Vzz_1e21_V_per_m2": 19.3, "asymmetry": 0.44, "isotope": "73Ge", "quadrupole_coupling_size_MHz": 91.4, "highest_NQR_line_MHz": 15.0}}}, "structure": {"cell": {"a": 4.2, "b": 4.406, "c": 17.355}, "sites": [["La", "2a", 0, 0, 0], ["La", "2b", 0.5, 0, 0.2123], ["Mn", "2a", 0, 0, 0.7942], ["Ge", "2a", 0, 0, 0.3638], ["Ge", "2a", 0, 0, 0.6492], ["Ge", "2b", 0.5, 0, 0.5632], ["Ge", "2b", 0.5, 0, 0.8668]], "relaxed_in": "r²SCAN", "starting_structure": "a calculated one, made by putting other elements into a structure from the Materials Project or the Crystallography Open Database and relaxing it with the learned potential PET-OMat"}, "ground_state": {"method": "r²SCAN", "program": "dft", "energy_above_hull_meV_per_atom": 48, "magnetic_order": "antiferromagnetic"}, "notes_on_the_results": {"notes": ["By Löwdin's projections, Mn's d orbitals hold 5.62 electrons, and dxy + dx²−y² − (dxz + dyz)/2 − dz² is −0.13, with z along the axis of Vzz. These counts move charge from anions to cations, so they compare only between sites with like neighbours, and to about 0.03 electron. A positive imbalance makes Vzz more positive, but uneven p orbitals, which aren't counted, often outweigh it.", "At La1, La2, Ge1, Ge2, Ge3 and Ge4, a coarser mesh of k-points may change the gradient by up to a quarter, or by 0.04 × 10²¹ V/m² where it is small.", "Where the asymmetry is near 1, Vzz's sign and axis say little.", "The remaining notes are on the crystal's structure and ground state.", "In its magnetic order, a distortion shifts atoms by up to 0.04 Å, which is averaged out in the structure that is given."]}, "run_times": {"this_property": ["r²SCAN single point with electric field gradients, 2 runs (14 atoms, spin-polarised): 48 s (294 k-points) and 92 s (576 k-points) on 16 vCPUs (AMD EPYC).", "r²SCAN single point (14 atoms, 294 k-points, spin-polarised): 73 s on 16 vCPUs (AMD EPYC).", "Together these used 57 vCPU-minutes."]}}